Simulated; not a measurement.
{"formula": "LiUSn2S5", "space_group": "Cmc2_1", "property": "magnetic ground state among collinear orders", "method": {"name": "r²SCAN+rVV10", "program": "dft", "known_error": "On compounds of Ce, Yb and the actinides in our tests, it told rightly whether a magnet has a net moment or is an antiferromagnet in 29 of 41, and gave moments to 30 of 43 that have no magnetic order. Its competing phases and elements may have used any of our builds. Put on one zero, their energies agreed within 0.13 meV per atom in nine of ten, but about one magnetic run in fifty ended in another state."}, "notes": ["The moments are spins alone, and a site's is that within a sphere whose radius is about 0.4 of its atom's shortest bond.", "A label such as S2 counts that element's sites, in the structure's order.", "The values with spin–orbit coupling rest on a further run, with no atom moved and the spins started along c. All the others leave it out. A small change in an actinide's spin doesn't show that the coupling matters little.", "A partly filled 5f shell has several states in r²SCAN, and a calculation can end in one that is up to 0.1 eV per atom above the lowest, with another gap and another ranking of the magnetic orders.", "The moments on uranium are the spins alone, without the orbital moment, which opposes the spin and is usually as large or larger. The real moments on uranium, and their order, may be quite different, or they may vanish.", "r²SCAN puts the filled 5f levels of uranium too high and the empty ones too low, so the real gap may be much wider than r²SCAN's.", "The ground state's band edges weren't searched for again with spin–orbit coupling, so its gap with that may be too wide. The ground state's two gaps alone don't show whether spin–orbit coupling has inverted the bands."], "caution": "Some of these results are doubtful; see the notes after them.", "values": {"magnetic_order": "antiferromagnetic", "kind_of_order_is_decided_in_this_method": true, "net_moment_μB_per_formula_unit": 0.0, "site_moments_μB": {"U": [1.22, -1.22], "S2": [0.05, -0.05], "S5": [0.04, -0.04]}, "with_spin_orbit": {"sizes_of_spin_moments_μB": {"U": 1.09}}, "without_it_on_the_same_k_points": {"sizes_of_spin_moments_μB": {"U": 1.22}}, "list_of_orders": [{"order": "the ground state's order (spins opposed in all of the U–U pairs at 3.97 Å, half at 6.78 Å and half at 8.83 Å)", "energy_meV_per_magnetic_atom": -7.3}, {"order": "spins opposed in none of the U–U pairs at 3.97 Å, all at 6.78 Å and none at 8.83 Å", "energy_meV_per_magnetic_atom": -0.1}, {"order": "spins opposed in none of the U–U pairs at 3.97 Å, half at 6.78 Å and none at 8.83 Å", "energy_meV_per_magnetic_atom": -0.1}, {"order": "parallel spins", "energy_meV_per_magnetic_atom": 0}]}, "structure": {"cell": {"a": 3.973, "b": 17.21, "c": 12.738}, "sites": [["Li", "4a", 0, 0.0546, 0], ["U", "4a", 0, 0.2848, 0.4298], ["Sn", "4a", 0, 0.3952, 0.8073], ["Sn", "4a", 0, 0.4057, 0.1795], ["S", "4a", 0, 0.0044, 0.175], ["S", "4a", 0, 0.1322, 0.4459], ["S", "4a", 0, 0.1978, 0.0595], ["S", "4a", 0, 0.2353, 0.7932], ["S", "4a", 0, 0.4334, 0.3916]], "relaxed_in": "r²SCAN+rVV10", "starting_structure": "a calculated one from the Alexandria database"}, "ground_state": {"method": "r²SCAN+rVV10", "program": "dft", "energy_above_hull_meV_per_atom": 81}, "notes_on_the_results": {"notes": ["By their coarse meshes of k-points, the list's energies can be several meV off.", "Spins are opposed in all of the U–U pairs at 3.97 Å. The spins form (110) layers 1.7 to 2.2 Å apart, two up and two down.", "This is the lowest state found from eight collinear starts. The list's distances and energies, per U, are from rougher runs with fewer k-points, on the structure relaxed from parallel spins. With the two compared states relaxed and with the full k-points, this state lies 8.0 meV per U below parallel spins. The list leaves out further states, from 0.0 up."]}}